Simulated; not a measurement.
{"formula": "Sc3ZrSn2N2", "space_group": "P3m1", "property": "Mössbauer parameters", "of": {"nucleus": "119Sn"}, "method": {"name": "r²SCAN", "program": "dft", "known_error": "In our tests its isomer shifts missed 27 measured ones by 0.12 mm/s on average, and its splittings were typically a quarter off, and too large for tin(II)."}, "notes": ["The parameters are for atoms at rest. Velocities are for the γ ray of 23.87 keV. The splitting has the sign of eQVzz, for the excited level's tabulated quadrupole moment Q of −132 mb (Stone, IAEA, INDC(NDS)-0833, 2021). A site's number counts its element's sites in the structure's order.", "The isomer shift is against CaSnO₃ or SnO₂, from the density at the nucleus by a straight line that is fitted to the measured shifts of 27 sites. How well it ranks similar crystals hasn't been tested.", "Spin–orbit coupling is left out, which can move the gradients at and beside Sn. In our tests it moved some heavy elements' by next to nothing, and Bi's in Bi₂Se₃ by over half."], "values": {"sites": {"Sn1": {"isomer_shift_mm_per_s": 2.08, "quadrupole_splitting_mm_per_s": 2.6, "Vzz_1e21_V_per_m2": -31.3, "asymmetry": 0, "Vzz_axis": "along c"}, "Sn2": {"isomer_shift_mm_per_s": 2.14, "quadrupole_splitting_mm_per_s": 2.74, "Vzz_1e21_V_per_m2": -33.0, "asymmetry": 0, "Vzz_axis": "along c"}}, "mean_isomer_shift_mm_per_s": 2.11}, "structure": {"cell": {"a": 3.29, "c": 14.508}, "sites": [["Sc", "1a", 0, 0, 0], ["Sc", "1a", 0, 0, 0.3354], ["Sc", "1b", "1/3", "2/3", 0.4985], ["Zr", "1b", "1/3", "2/3", 0.832], ["Sn", "1a", 0, 0, 0.6647], ["Sn", "1b", "1/3", "2/3", 0.1681], ["N", "1c", "2/3", "1/3", 0.416], ["N", "1c", "2/3", "1/3", 0.9226]], "relaxed_in": "r²SCAN", "starting_structure": "a calculated one from the Open Quantum Materials Database"}, "ground_state": {"method": "r²SCAN", "program": "dft", "energy_above_hull_meV_per_atom": 52, "magnetic_order": "none"}, "notes_on_the_results": {"notes": ["By Löwdin's projections, Sn1's valence shell holds 1.45 s and 2.90 p electrons, of which the p orbital along the axis of Vzz holds 1.26 electrons, and the two across it 0.82 each on average; Sn2's valence shell holds 1.49 s and 2.98 p electrons, of which the p orbital along the axis of Vzz holds 1.32 electrons, and the two across it 0.83 each on average. These counts move charge from anions to cations, so they compare only between sites with like neighbours, and to about 0.03 electron. In our tests such counts followed large changes of a gradient, but not always those of about 10%. In a few test crystals an s electron was worth about +3.6 mm/s of shift, and a p electron −0.4."]}, "run_times": {"this_property": ["r²SCAN single point with electric field gradients, 2 runs (8 atoms): 12 s (1,805 k-points) and 22 s (3,750 k-points) on 16 vCPUs (AMD EPYC).", "r²SCAN single point (8 atoms, 900 k-points): 29 s on 4 vCPUs (AMD EPYC).", "Together these used 11 vCPU-minutes."]}}